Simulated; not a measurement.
{"formula": "Fr2NaNpCl6", "space_group": "Fm-3m", "property": "relaxed structure and formation energy", "method": {"name": "r²SCAN+rVV10", "program": "dft", "known_error": "On compounds of Pa to Cm in our tests, with or without rVV10, it missed over 50 measured formation enthalpies by 0.07 to 0.08 eV per atom and 147 volumes by 2.2% on average."}, "notes": ["DFT took every step of the relaxation. No distortion of lower symmetry was looked for, except any that an order of spins or orbitals brings, so the crystal may be unstable against one.", "The values with spin–orbit coupling rest on a further run, with no atom moved and the spins started along c. All the others leave it out. With Pa to Cm we haven't tested the coupling's effect on the formation energy against measurement, and it can differ much between functionals and between programs.", "The hull is built from a list of measured and predicted phases of these elements, in the same method. Most of those were relaxed by a learned potential and then loosely by DFT, which in a few left the potential's cell as it was.", "Our list of phases has no other structure of this formula, so none was compared.", "Nearly all the compounds of Fr from which the hull is built are copies of like elements' compounds, so a missing competing phase is likelier than usual.", "A partly filled 5f shell has several states in r²SCAN, and a calculation can end in one that is up to 0.1 eV per atom above the lowest, with another gap and another ranking of the magnetic orders.", "The moments on neptunium are the spins alone, without the orbital moment, which opposes the spin and is usually as large or larger. The real moments on neptunium, and their order, may be quite different, or they may vanish.", "Francium and neptunium have no stable isotopes, so this crystal is radioactive.", "With spin–orbit coupling a gap in r²SCAN+rVV10 is usually too narrow, so it needn't be nearer the real one than the gap without.", "r²SCAN+rVV10 can choose the wrong magnetic order, or give one to a crystal that really has none."], "caution": "Some of these results are doubtful; see the notes after them.", "structure": {"cell": {"a": 10.87}, "sites": [["Fr", "8c", 0.25, 0.25, 0.25], ["Na", "4a", 0, 0, 0], ["Np", "4b", 0.5, 0.5, 0.5], ["Cl", "24e", 0.2495, 0, 0]], "relaxed_in": "r²SCAN+rVV10", "before_relaxation": {"source": "a guess, made by putting other elements into another crystal's structure, with its cell estimated from like compounds, by learned potentials and a fit to DFT's volumes", "space_group": "Fm-3m", "cell": {"a": 11.007}, "sites": [["Fr", "8c", 0.25, 0.25, 0.25], ["Na", "4a", 0, 0, 0], ["Np", "4b", 0.5, 0.5, 0.5], ["Cl", "24e", 0.2505, 0, 0]]}}, "values": {"formation_energy_eV_per_atom": -2.383, "energy_above_hull_meV_per_atom": 0, "band_gap_eV": 1.91, "gap_is_direct": true, "least_direct_gap_eV": 1.91, "density_g_per_cm3": 4.75, "volume_Å3_per_atom": 32.11, "magnetic_order": "ferromagnetic", "kind_of_order_is_decided_in_this_method": false, "net_moment_μB_per_formula_unit": 4.0, "formation_energy_with_spin_orbit_eV_per_atom": -2.366, "band_gap_with_spin_orbit_eV": 1.71, "dimensions_of_bonding": 3, "is_polar": false, "nearest_neighbours_Å": {"Na–Cl": 2.71, "Np–Cl": 2.72, "Fr–Cl": 3.84}, "neighbours": {"Fr": "12 Cl at 3.84 Å [FrCl₁₂ cuboctahedron]", "Na": "6 Cl at 2.71 Å [NaCl₆ octahedron]", "Np": "6 Cl at 2.72 Å [NpCl₆ octahedron]", "Cl": "1 Na at 2.71 Å, 1 Np at 2.72 Å and 4 Fr at 3.84 Å"}, "lowest_mixture_of_other_formulas": [{"formula": "Fr3Np2Cl9", "space_group": "R-3c", "share_of_atoms": 0.7, "formation_energy_eV_per_atom": -2.431, "structure_is_by_analogy": true}, {"formula": "NaCl", "space_group": "Fm-3m", "share_of_atoms": 0.2, "formation_energy_eV_per_atom": -2.147, "structure_is_from": "the Materials Project"}, {"formula": "FrCl", "space_group": "Pm-3m", "share_of_atoms": 0.1, "formation_energy_eV_per_atom": -2.266, "structure_is_by_analogy": true}], "energy_above_that_mixture_meV_per_atom": -25}, "notes_on_the_results": {"notes": ["Through its 6 Cl, Na shares corners with 6 Np. Through its 6 Cl, Np shares corners with 6 Na. That count leaves out Fr.", "The formation energy is relative to bcc Fr (a calculated form, as the solid has never been made), bcc Na, α-Np and Cl₂ molecules.", "The relaxed crystal is itself among the listed phases, one built by analogy with a form of Cs₂NaUCl₆.", "The magnetic order is undecided, since the lowest states are too close to rank with confidence.", "A distortion to a lower symmetry strains the crystal by up to 0.8% and shifts atoms by up to 0.02 Å, which is averaged out in the structure that is given.", "The band gap is direct, at L. Both edges of the gap belong to the majority spin. r²SCAN puts the filled 5f levels of neptunium too high and the empty ones too low, so the real gap may be much wider than r²SCAN's, as it was by 1.5 to 2 eV in our tests of three dioxides."]}, "run_times": {"relaxation_and_ground_state": ["r²SCAN+rVV10 single point, 5 runs (10 atoms, spin-polarised): from 26 s (4×4×4 k-mesh, light settings) to 2.6 min (5×5×5 k-mesh) on 4 vCPUs (Intel Xeon), summing to 5.4 min.", "r²SCAN+rVV10 single point, 5 runs (20 atoms, spin-polarised): from 16 s (32 k-points, light settings) to 99 s (64 k-points) on 16 vCPUs (Intel Xeon), summing to 5.1 min.", "r²SCAN+rVV10 relaxation, 2 runs (spin-polarised): 42 s (10 atoms, 4×4×4 k-mesh, 5 steps) and 2.9 min (20 atoms, 25 k-points, 6 steps) on 16 vCPUs (Intel Xeon).", "r²SCAN+rVV10 single point with band energies, 2 runs (10 atoms, 5×5×5 k-mesh, spin-polarised): 57 s (bands at 50 k-points) and 62 s (bands at 34 k-points) on 16 vCPUs (Intel Xeon).", "r²SCAN+rVV10 single point with band energies (10 atoms, 3×3×3 k-mesh, bands at 11 k-points, spin-polarised): 95 s on 4 vCPUs (Intel Xeon).", "r²SCAN+rVV10+SOC single point with band energies, 2 runs (10 atoms, 3×3×3 k-mesh): 1.8 min (bands at 11 k-points) and 4.8 min (with a search for the band edges over many further k-points) on 16 vCPUs (Intel Xeon).", "Together these used 5.1 vCPU-hours."]}}